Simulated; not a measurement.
{"formula": "La2AgCuO2Se2", "space_group": "P-4m2", "property": "band gap", "method": {"name": "HSE06, without phonons or spin–orbit coupling, but for the values that name the coupling", "program": "dft", "known_error": "In our tests on 80 compounds of Cu or Ag, HSE06 missed the measured gap by 0.35 eV on average, and was usually too narrow."}, "notes": ["The remaining notes are on the crystal's structure and ground state.", "r²SCAN binds monovalent Cu in oxides too weakly against divalent Cu and the metal, by about 0.1 eV for each Cu atom in our test against measurement. So it makes Cu₂O unstable against CuO and Cu, though the real one is stable."], "structure": {"cell": {"a": 4.096, "c": 9.142}, "sites": [["Ag", "1a", 0, 0, 0], ["La", "2g", 0, 0.5, 0.3664], ["Cu", "1b", 0.5, 0.5, 0], ["O", "1c", 0.5, 0.5, 0.5], ["O", "1d", 0, 0, 0.5], ["Se", "2g", 0, 0.5, 0.8163]], "relaxed_in": "r²SCAN", "starting_structure": "a calculated one from the Open Quantum Materials Database"}, "values": {"band_gap_eV": 2.36, "gap_type": "direct", "valence_top_at": "Γ", "conduction_bottom_at": "Γ", "least_direct_gap_eV": 2.36, "band_gap_with_spin_orbit_eV": 2.29}, "ground_state": {"method": "r²SCAN", "program": "dft", "energy_above_hull_meV_per_atom": 29, "band_gap_eV": 1.73, "magnetic_order": "none"}, "notes_on_the_results": {"notes": ["The gap with spin–orbit coupling is HSE06's, less the 0.07 eV that the coupling takes from the gap in r²SCAN on this structure."]}, "run_times": {"this_property": ["HSE06 single point (8 atoms, 64 k-points): 15 s on 16 vCPUs (AMD EPYC).", "r²SCAN+SOC single point with band energies (8 atoms, 64 k-points, with a search for the band edges over many further k-points): 35 s on 16 vCPUs (AMD EPYC).", "Together these used 13 vCPU-minutes.", "Of these, the runs added for a study of the band edges with spin–orbit coupling (methods run: r²SCAN+SOC) used 9.3 vCPU-minutes.", "A calculation may also rest on runs that weren't added for it."]}}